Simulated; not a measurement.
{"formula": "HfZrCo2", "space_group": "Fm-3m", "property": "orbital make-up of the electronic states", "method": {"name": "r²SCAN, with Löwdin's projections of the states", "program": "our DFT code", "known_error": "In our tests on 61 crystals, our DFT code and VASP agreed within 0.05 eV on a centre and 1 point on a share nine times in ten, but another choice of orbitals often changes a share by 10 to 60% of itself, and typically moves a centre by 0.1 eV, or by 0.3 for an early metal's d and 0.7 for a metal's p."}, "notes": ["Our DFT code projects the states on free atoms' orbitals, made orthogonal by Löwdin's method, and our own script averages over energy, so counts and shares are approximate.", "A shell's centre is the mean energy of the middle 80% of its filled states, over all its element's atoms, and its marks are the means around their 10% and 90% points. Its count includes its share of the bonds, so a formally empty shell has one too.", "Energies are from the Fermi level, and states are counted down to −12 eV, or −17 for Hf 5d and Zr 4d. A shell may have gaps between its marks, so its centre is a mean and needn't be a level. Weight in a distant band can pull a mark far out, and the centre too.", "Densities of states are of both spins, and are converged to about 5%, except beside narrow peaks and in dips. Those at the Fermi level are averaged over about 0.1 eV, so beside a steep edge they take in its tail.", "The rest of the states lies in shells that aren't named, such as most elements' outer s, or in no orbital, as between the atoms. Most metals' empty p shells aren't projected on, so their neighbours' counts and shares take in part of that weight.", "These states are calculated without spin–orbit coupling, which would split Hf 5d.", "The remaining notes are on the crystal's structure and ground state.", "r²SCAN puts the magnetic metals Cr, Fe and Co too low in energy beside many of their compounds, so one that has been made can seem unstable, most of all where that element is among its competing phases.", "r²SCAN can give a metal moments that are too large, or that the real one lacks, and can choose the wrong order."], "structure": {"cell": {"a": 6.378}, "sites": [["Hf", "4a", 0, 0, 0], ["Zr", "4b", 0.5, 0.5, 0.5], ["Co", "8c", 0.25, 0.25, 0.25]], "relaxed_in": "r²SCAN", "starting_structure": "a calculated one from the Materials Project"}, "values": {"filled_shells": {"Hf 5d": {"electrons_per_atom": 3.1, "centre_eV": -2.51, "lower_mark_eV": -4.4, "upper_mark_eV": -0.7}, "Zr 4d": {"electrons_per_atom": 3.2, "centre_eV": -2.53, "lower_mark_eV": -4.4, "upper_mark_eV": -0.7}, "Co 3d": {"electrons_per_atom": 7.7, "centre_eV": -2.49, "lower_mark_eV": -3.8, "upper_mark_eV": -1.4}}, "states_at_the_fermi_level_per_eV_per_atom": 0.46, "mean_states_per_eV_per_atom_in_ranges_from_the_fermi_level": {"−1.5 to 0 eV": 0.75, "−0.3 to 0 eV": 0.42, "0 to 0.3 eV": 0.52, "0 to 1.5 eV": 0.91}, "shares_at_the_fermi_level_percent": {"Zr 4d": 31, "Hf 5d": 30, "Co 3d": 19, "the rest": 20}, "states_at_the_fermi_level_per_eV_per_atom_of_its_element": {"Hf 5d": 0.54, "Zr 4d": 0.57, "Co 3d": 0.17}}, "ground_state": {"method": "r²SCAN", "program": "our DFT code", "energy_above_hull_meV_per_atom": 3, "magnetic_order": "ferromagnetic"}, "notes_on_the_results": {"notes": ["Within 1.5 eV of the Fermi level the density of states, per eV and atom and averaged over about 0.1 eV, is highest (2.10) at the lower end of that range. Within 1.5 eV of the Fermi level it is lowest (0.37) at +0.95 eV."]}, "run_times": {"this_property": ["Our DFT code, r²SCAN single point with density of states (4 atoms, 10×10×10 k-mesh, 18×18×18 k-mesh for the density of states, spin-polarised): 43 s on 4 vCPUs (AMD EPYC)."]}}